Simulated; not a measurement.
{"formula": "YVO3", "space_group": "P6_3cm", "property": "band gap", "method": {"name": "HSE06, without phonons or spin–orbit coupling", "program": "dft", "known_error": "In our tests on seven magnetic oxides of Ti or V, HSE06's gap was 0.9 to 2.2 eV wider than the measured one."}, "notes": ["HSE06 can hold up moments and open a false gap in a compound that is really a metal, as many with one d electron or a mixed valence are.", "The remaining notes are on the crystal's structure and ground state.", "r²SCAN+U can choose the wrong magnetic order, or give one to a crystal that really has none."], "caution": "The crystal's structure or ground state is in some doubt; see the notes after the results.", "values": {"band_gap_eV": 2.31, "gap_type": "indirect", "valence_top_at": "M", "conduction_bottom_at": "A", "least_direct_gap_eV": 2.34, "least_direct_gap_at": "Γ", "sizes_of_the_largest_moments_within_atomic_spheres_μB": {"V": 1.46}}, "measured": ["Measured on YVO3 (perovskite, Pnma): band gap 1.7 eV (single crystal, RIXS at O K edge).", "Measured on YVO3 (orthorhombic perovskite, G-type spin and C-type orbital order, Pnma): band gap 1.5 eV (single crystal, 10 K, reflectivity with Kramers-Kronig analysis).", "Measured on YVO3 (Pnma): optical gap 1.6 eV (at a low temperature, by spectroscopic ellipsometry, on a single crystal).", "Measured on YVO3 (distorted perovskite, below 71 K, Pnma): ordered moment 1.6 μB (for V, neutron scattering).", "Measured on YVO3 (Pnma): ordered moment 1.72 μB (for V, at 10 K, by neutron diffraction, on a single crystal).", "Measured on YVO3 (low-temperature perovskite phase (below 75 K), Pnma): ordered moment 1.72 μB (single crystal, for V, neutron diffraction magnetic refinement)."], "structure": {"cell": {"a": 6.054, "c": 11.922}, "sites": [["Y", "2a", 0, 0, 0], ["Y", "4b", "1/3", "2/3", 0.0455], ["V", "6c", 0.3353, 0, 0.2768], ["O", "2a", 0, 0, 0.2927], ["O", "4b", "1/3", "2/3", 0.2497], ["O", "6c", 0.3048, 0, 0.1071], ["O", "6c", 0.3624, 0, 0.4343]], "relaxed_in": "r²SCAN+U (U = 1 eV on V)", "starting_structure": "a calculated one from the Alexandria database"}, "ground_state": {"method": "r²SCAN+U", "program": "dft", "energy_above_hull_meV_per_atom": 112, "band_gap_eV": 1.1, "magnetic_order": "antiferromagnetic", "kind_of_order_is_decided_in_this_method": false}, "notes_on_the_results": {"notes": ["The remaining notes are on the crystal's structure and ground state.", "The crystal lies 112 meV per atom above another structure of this formula, a measured one (COD 1531189) in space group Pnma.", "The magnetic order is undecided, since the lowest states are too close to rank with confidence.", "The gap depends on the order: in r²SCAN+U and on the same k-points, another state, with a net moment of 0.7 μB per formula unit, has a gap that is 0.09 eV narrower.", "In its magnetic order, a distortion shifts atoms by up to 0.02 Å, which is averaged out in the structure that is given."]}, "run_times": {"this_property": ["HSE06 single point with band energies (30 atoms, 24 k-points, bands at 2 k-points, spin-polarised): 2.6 min on 16 vCPUs (AMD EPYC)."]}}